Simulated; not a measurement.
{"fragment": "SiF3N(CH3)2", "formula": "SiC2H6NF3", "face": "Mo₃Si(110)", "about": "Part of a network of reactions for the thermal atomic layer deposition of Mo3Si on itself. The slab was cut from the crystal at rev-vdW-DF2's lattice (a = 4.891 Å), and is 6.7 Å thick, with its lowest 44% of atoms held and Si outermost. In rev-vdW-DF2 it had the lowest surface energy of 15 endings of 5 low-index faces that aren't polar, each in its smallest cell, at chemical potentials midway between those of the film's equilibria with its two neighbouring solids. In rev-vdW-DF2's tests of this slab with Cl, CO and an adatom, a finer k-mesh than the energies' moved an energy of adsorption by up to 0.008 eV (0.5%), a wider cell (where the site was the same) by 0.005 eV (0.3%), and more held layers by 0.05 eV (3.1%), where the percentages are of those energies' mean size.", "method": "Plane-wave PAW DFT. rev-vdW-DF2 made the structures and vibrations, from starts that learned potentials proposed, and r²SCAN+rVV10, optB88-vdW and RPBE are single points on those structures. optB88-vdW is close kin to rev-vdW-DF2, so their agreement shows little, and RPBE has no dispersion, so it binds large fragments too weakly. A star marks what is adsorbed. Each fragment is alone in its cell on a clean face, where a film that grows is crowded and rough. Energies are electronic, with no zero-point energy unless they say so. The slab is Mo48Si24, with its lowest 32 atoms held, in a cell of 1.35 nm² by 25 Å, with a dipole correction. Its k-mesh is 2×2 shifted for structures and 3×3 shifted for energies, which are extrapolated from a Gaussian smearing of 0.2 eV. Each energy had a search for lower electronic states. rev-vdW-DF2's also tested for a magnet, and the other methods have spin only where it found one. Free molecules and solids were relaxed in rev-vdW-DF2 too, in cells and meshes of their own, and each method has one cutoff for them and the slab. Atoms count as bonded within 1.22 times the sum of their covalent radii plus 0.1 Å, and hollows of different stacking aren't told apart. Wavenumbers are with the slab held still, so by the reduced mass the stretch of a bond to one of its atoms is too low, by up to about half where that atom is much the lighter.", "search": "The learned potential PET-MAD relaxed 112 starts, which were made by bringing the free molecule down onto the face, so a form that lies behind a barrier isn't among them. It then tried 96 changes to the lowest. Another learned potential relaxed 144 more starts. DFT relaxed 4 of the proposed structures.", "known_errors": ["Against 9 binding energies of H, O and small molecules on Ru, Rh and Ir, derived from measurements, the mean absolute error was 0.33 eV (29% of the mean size) in rev-vdW-DF2, 0.49 (43%) in r²SCAN+rVV10, 0.33 (29%) in optB88-vdW and 0.29 (25%) in RPBE. In rev-vdW-DF2, all of them were too strong. RPBE's error is mostly that of NH₃ and two alkanes, which it binds too weakly or not at all. In rev-vdW-DF2, 7 differences between them of over 0.2 eV (0.61 on average) were 25% off, and 100% had the right sign. So rev-vdW-DF2 missed our pass mark (0.2 eV and 25%, with differences under 50% off and 85% right in sign). Trends between faces are barely tested. No measured case had a halogen, a precursor or a large ligand, or was on Mo or a compound.", "A random 75 early fragments were searched again, about three times as hard and from another seed. In rev-vdW-DF2 that found a state over 0.1 eV lower (3% of a mean formation energy) in 6 of them, by at most 0.8 eV. The larger ones among them had had about 50 to 65 starts on PET-MAD, where later ones have 112."], "adsorption_energy_eV": {"reaction": "SiF3N(CH3)2(g) → SiF3N(CH3)2*", "rev-vdW-DF2": -0.59, "r²SCAN+rVV10": -0.69, "optB88-vdW": -0.68, "RPBE": 0.38, "range": "1.07 eV, 183% of their mean size (0.10 eV without RPBE)", "signs": "differ, but only by RPBE's"}, "formation_energy_eV": {"reaction": "2 CH4(g) + NH3(g) + SiH4(g) + 3 HF(g) → SiF3N(CH3)2* + 6 H2(g)", "rev-vdW-DF2": -3.16, "r²SCAN+rVV10": -3.34, "optB88-vdW": -3.46, "RPBE": -1.27, "range": "2.19 eV, 78% of their mean size (0.30 eV without RPBE)", "signs": "agree"}, "desorption": {"about": "Whole, by detailed balance with an ideal gas, assuming that every collision sticks with no barrier, on 15 sites a nm². It may react sooner. The adsorbate's atoms vibrate harmonically on a rigid slab, with imaginary modes and those under 50 cm⁻¹ raised to that, which understates the entropy of what is loosely bound.", "°C": [200, 300, 400], "rev-vdW-DF2_zero_point_change_on_adsorbing_eV": 0.02, "free_energy_of_adsorption_at_10_Pa_eV": {"rev-vdW-DF2": [0.7, 0.96, 1.21], "r²SCAN+rVV10": [0.61, 0.86, 1.12], "optB88-vdW": [0.61, 0.87, 1.12]}, "log10_rate_constant_per_s": {"rev-vdW-DF2": [11.3, 12.2, 12.8], "r²SCAN+rVV10": [10.3, 11.4, 12.1], "optB88-vdW": [10.4, 11.5, 12.2], "range": [1.0, 0.8, 0.7]}, "unbound_at_this_structure_or_too_weakly_bound_for_a_rate_in": ["RPBE"]}, "in_rev-vdW-DF2": {"bonded": "no bond to the slab", "bonds_to_the_slab_Å": "none, and the nearest contact is 2.46 Å", "own_bonds_Å": {"C1–N5": 1.48, "N5–C6": 1.48, "N5–Si10": 1.73, "Si10–F11": 1.58, "Si10–F12": 1.59, "Si10–F13": 1.58}, "bader_charge_e": -0.02, "bader_charges_e": {"C1": 0.28, "N5": -1.45, "C6": 0.28, "Si10": 3.25, "F11": -0.86, "F12": -0.84, "F13": -0.86}, "work_function_eV": {"clean": 4.7, "with_it": 4.22}, "largest_move_of_a_slab_atom_Å": 0.04, "wavenumbers_cm-1": "23 35 45 49 65 71 158 169 174 221 232 270 275 306 379 387 404 635 824 929 935 959 1026 1077 1114 1132 1242 1387 1411 1422 1433 1440 1453 2906 2908 2971 2977 3002 3022", "poses_and_their_eV_above_it_on_the_structures_mesh": [["no bond to the slab", 0.0], ["no bond to the slab", 0.03]], "structure_Å": "C1 0.00 0.00 2.71; H2 -0.34 -0.07 3.76; H3 -0.84 -0.26 2.05; H4 0.31 1.03 2.50; N5 1.12 -0.93 2.44; C6 0.72 -2.34 2.67; H7 0.39 -2.50 3.71; H8 1.56 -3.01 2.43; H9 -0.11 -2.58 1.98; Si10 2.63 -0.50 3.18; F11 3.77 -1.48 2.67; F12 2.56 -0.67 4.76; F13 2.98 1.01 2.89"}, "run_times": ["a search for a fragment's poses with the learned potential PET-MAD (85 atoms): 718 s on 16 vCPUs (AMD EPYC).", "relaxations with a learned potential, and not DFT (85 atoms): 26 s on one shared H100.", "rev-vdW-DF2 relaxation of a slab, 5 runs (72 to 85 atoms): 31 to 1,010 s each on 16 vCPUs (AMD EPYC, Intel Xeon).", "rev-vdW-DF2 single point on a slab, with a search for lower electronic states, 3 runs (72 to 85 atoms): 15 to 266 s each on 16 vCPUs (AMD EPYC).", "r²SCAN+rVV10 single point on a slab, with a search for lower electronic states, 2 runs (72 to 85 atoms): 108 to 214 s each on 16 vCPUs (AMD EPYC).", "optB88-vdW single point on a slab, with a search for lower electronic states, 2 runs (72 to 85 atoms): 43 to 65 s each on 16 vCPUs (AMD EPYC).", "RPBE single point on a slab, with a search for lower electronic states, 2 runs (72 to 85 atoms): 35 to 89 s each on 16 vCPUs (AMD EPYC).", "rev-vdW-DF2 force constants of an adsorbate by finite differences in the DFT code, 3 runs (85 atoms): 490 to 600 s each on 16 vCPUs (AMD EPYC)."]}